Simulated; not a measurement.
{"formula": "MgAg6Ga4", "space_group": "P-6m2", "property": "plasma frequency and Fermi velocity", "method": {"name": "r²SCAN", "program": "The DFT code and BoltzTraP2 26.3.1", "known_error": "In our tests on 28 metals, its plasma frequencies missed the measured ones by 13% in the median and were mostly too high, most of all in the magnets Fe and FeSn, at 1.7 and 2.6 times the measured."}, "notes": ["BoltzTraP2 interpolated the bands from 621 irreducible k-points. The sums over the Fermi surface are at 300 K, without spin–orbit coupling. The plasma frequency is Drude's, unscreened. All electrons are taken to have one mean free path λ, which isn't calculated. Correlations that make electrons heavier are left out."], "values": {"plasma_frequency_eV": 6.57, "rms_fermi_velocity_1e5_m_per_s": 10.2, "resistivity_times_mean_free_path_1e-16_ohm_m2": 12.5, "lowest_plasma_frequency_eV": 6.25, "highest_plasma_frequency_eV": 6.72, "resistivity_times_mean_free_path_along_best_axis_1e-16_ohm_m2": 12.3, "resistivity_times_mean_free_path_along_worst_axis_1e-16_ohm_m2": 12.6}, "structure": {"cell": {"a": 8.745, "c": 2.924}, "sites": [["Mg", "1a", 0, 0, 0], ["Ag", "3j", 0.5155, 0.4845, 0], ["Ag", "3k", 0.173, 0.827, 0.5], ["Ga", "1c", "1/3", "2/3", 0], ["Ga", "3k", 0.8192, 0.1808, 0.5]], "relaxed_in": "r²SCAN", "starting_structure": "a calculated one from the Alexandria database"}, "ground_state": {"method": "r²SCAN", "program": "dft", "energy_above_hull_meV_per_atom": 40, "magnetic_order": "none"}, "notes_on_the_results": {"notes": ["The plasma frequency is 6.72 eV in the ab plane and 6.25 along c, with a root mean square of 6.57. On their own k-mesh, these sums have 0.28 states per eV and atom at the Fermi level.", "The resistivity times λ is 12.6 × 10⁻¹⁶ Ω m² in the ab plane and 12.3 along c, with a harmonic mean of 12.5."]}, "run_times": {"this_property": ["r²SCAN single point with band energies (11 atoms, 325 k-points, bands at 54 k-points): 62 s on 4 vCPUs (Intel Xeon).", "r²SCAN single point with band energies, 6 runs (11 atoms, 325 k-points): from 9 s (bands at 120 k-points) to 39 s (bands at 256 k-points) on 16 vCPUs, summing to 2.7 min.", "BoltzTraP2, band interpolation and Boltzmann transport, 4 runs (11 atoms, 6 bands): from 11 s (54 irreducible k-points) to 14 s (621 irreducible k-points) on 4 vCPUs (AMD EPYC), summing to 48 s.", "Together these used 51 vCPU-minutes."]}}